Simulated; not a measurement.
{"property": "adsorption energy", "adsorbate": "MoOCl4", "adsorbate_name": "tetrachlorooxomolybdenum", "adsorbate_formula": "Cl4MoO", "surface": "bare CoSi₂(111), ending in a Si–Co–Si trilayer", "series": ["Adsorption of compounds of Mo on bare CoSi₂(111), ending in a Si–Co–Si trilayer, changing the ligands", "Adsorption of MoOCl4 on bare silicides and aluminides, changing the compound"], "definition": "The energy of the slab with one adsorbate, less those of the relaxed clean slab and the free adsorbate, so that a negative one means binding. It has no zero-point, thermal or spin–orbit term.", "method": "Plane-wave PAW DFT, with a dipole correction and Gaussian smearing of 0.2 eV, extrapolated to none. r²SCAN+rVV10 relaxed the slabs at a cutoff of 570 eV with a shifted 3×3 mesh. rev-vdW-DF2 and vdW-DF2 each relaxed the lowest structure and its references again, with no search of its own (so a looser form may be lower in it) and with the slab scaled to its own lattice, at 510 eV (570 for vdW-DF2). The free adsorbate is in a box, at Γ with 0.01 eV of smearing. The DFT code's cutoffs are the middle of a smooth edge, and its single points have its search for lower electronic states. Its runs with the adsorbate are spin-polarised, with a free moment.", "slab": "The slab was cut from the bulk crystal, with 3 Si–Co–Si trilayers. The lowest is held at the bulk's places. Its cell has 54 Si and 27 Co, and one adsorbate on one side, which is 0.91 per nm².", "search": "The learned potential PET-MAD with D3 and another learned potential proposed poses from 208 starts and 48 further moves. DFT took a few steps in 13 trials, and went on to relax 5. The search was for the whole molecule, and didn't look for its reactions, whose products may lie much lower. Starts were put in contact, so a barrier may lie between the gas and a structure here.", "known_errors": "This sort of face wasn't checked against measurements. On others r²SCAN+rVV10 mostly bound small adsorbates too strongly, with mean errors of 23% for atoms, radicals and CO on bare metals, 31% for other molecules there and 41% on bare conducting compounds. Against the RPA on its own structures, on Cu, Ru, Mo and TiN, r²SCAN+rVV10 bound molecules more strongly by 0.42 eV on average (44%, in 38 cases), and atoms and radicals by 0.45 eV (12%, in 17). rev-vdW-DF2 did so by 21% and 13%. In 70 random cases, two searches that were at least as thorough as this one differed by over 0.05 eV in five (by up to 1.2 eV, or about 50%), and in a sixth only one of them found a minimum with the molecule whole. So a lower structure is missed in a few per cent or more. In 25 cases, 1.3 to 2 times the area moved the energy by 0.02 eV on average (1%), and 0.19 at most. On ten metallic faces two more held layers moved CO's and O's energies by 0.06 eV on average (2%), and by 0.13 at most.", "doubts": ["Some of these results are doubtful; see the notes after them."], "adsorption_energy_eV": {"r²SCAN+rVV10": -3.3, "rev-vdW-DF2": null, "vdW-DF2": -1.68}, "why_null": {"rev-vdW-DF2": "It didn't keep this form in that functional. It is split into Cl3MoO (bonded to the surface's Co and Si) and Cl (bonded to the surface's Co and Si). Within the adsorbate 1 Mo–Cl bond opened."}, "agreement": "The 2 functionals agree on the sign. They span 1.62 eV, or 49% of r²SCAN+rVV10's value.", "lower_product_from_another_start": {"about": "So in r²SCAN+rVV10 the whole adsorbate is at best metastable. The barrier to this wasn't calculated and may be high, and other products may lie lower.", "spin": "Unlike the main structure, this one was calculated without spin, and wasn't tested for a magnetic state.", "binding": "It is split into Cl2MoO (bonded to the surface's Co and Si), Cl (bonded to the surface's Si) and Cl (bonded to the surface's Co and Si). Within the adsorbate 2 Mo–Cl bonds opened. Within the slab 1 Si–Si and 1 Co–Si bonds opened.", "energy_from_the_same_zero_eV": {"r²SCAN+rVV10": -4.41, "rev-vdW-DF2": -3.75, "vdW-DF2": null}, "why_null": {"vdW-DF2": "It didn't keep this form in that functional. It is split into ClMoO (bonded to the surface's Co and Si) and 3 × Cl (bonded to the surface's Si). Within the adsorbate 3 Mo–Cl bonds opened. Within the slab 1 Si–Si and 1 Co–Si bonds opened."}}, "in_r²SCAN+rVV10": {"geometry": {"about": "A bond here is a distance within 0.4 Å of the sum of two covalent radii, or 0.3 Å with H.", "binding": "Its O is bonded to 1 Si of the surface; its Mo is bonded to 1 Co and 1 Si of the surface; 1 of its Cl is bonded to 1 Co and 1 Si of the surface; 2 of its Cl are each bonded to 1 Si of the surface.", "bonds_to_the_surface": {"adsorbate O (which had bonds to 1 Mo) to surface Si": {"ang": [1.66], "bond_index_ICOBI": [0.77]}, "adsorbate Mo (which had bonds to 4 Cl and 1 O) to surface Si": {"ang": [2.61], "bond_index_ICOBI": [0.49]}, "adsorbate Mo (which had bonds to 4 Cl and 1 O) to surface Co": {"ang": [2.82], "bond_index_ICOBI": [0.22]}, "adsorbate Cl (which had bonds to 1 Mo) to surface Co": {"ang": [2.36], "bond_index_ICOBI": [0.2]}, "adsorbate Cl (which had bonds to 1 Mo) to surface Si": {"ang": [2.23, 2.23, 2.32], "bond_index_ICOBI": [0.61, 0.6, 0.45]}}, "height_of_its_lowest_O_over_the_outermost_Si_ang": 1.63, "its_most_changed_bonds_free_and_adsorbed_ang": {"Mo–Cl": [[2.289, 2.843], [2.289, 2.59], [2.289, 2.499], [2.289, 2.301]], "Mo–O": [[1.651, 1.903]]}, "largest_move_in_the_slab_but_for_H_ang": {"Co": 0.22}, "shortest_distance_to_its_periodic_images_ang": 6.63}, "parts_of_the_energy_eV": {"straining_the_slab": 0.5, "straining_the_adsorbate": 4.57, "joining_the_two_in_those_shapes": -8.37}, "rVV10's_term_within_the_whole_eV": -0.67, "bader_charges_e": {"net_on_the_adsorbate's_atoms": -2.17, "at_its_closest_bonds_before_and_after": {"adsorbate O (which had bonds to 1 Mo)": [-0.65, -1.32], "adsorbate Mo (which had bonds to 4 Cl and 1 O)": [2.39, 1.6], "surface Co": [-1.02, -1.17], "adsorbate Cl (which had bonds to 1 Mo)": [-0.44, -0.61]}}, "dipole_of_the_free_adsorbate_debye": 0.21, "work_function_clean_and_covered_eV": [5.33, 5.61], "d_band_centre_of_the_clean_site_from_the_fermi_level_eV": {"Co": -1.28}, "moments_muB": {"free_adsorbate": 0.0, "clean_slab": 0.0, "slab_with_the_adsorbate": 1.88, "of_which_on_the_adsorbate_by_hirshfeld": 1.94, "largest_on_an_atom_of_the_slab": {"Co": 0.04}}, "vibrations": {"about": "Harmonic and unscaled. The slab is fixed but for atoms bonded to the adsorbate (unless 6.5 or more times as heavy as their partner), so some modes are partly the slab's. The zero-point change is with all of it fixed. The adsorbed list has only modes with over 12% of their kinetic energy on the adsorbate, so it may lack the Mo–Si, Co–Mo and Si–Cl stretching against the surface, in which mostly the slab's lighter atom moves. Modes against the surface are rough, and those under 100 cm⁻¹ aren't listed.", "free_per_cm": [1054, 408, 406, 394, 307, 260, 259, 224, 175, 158, 157], "adsorbed_per_cm": [769, 574, 383, 373, 370, 360, 274, 249, 233, 224, 220, 216, 189, 174, 171, 157, 150, 131, 122, 100], "change_of_zero_point_energy_on_adsorption_eV": 0.0}, "other_relaxed_structures": [{"binding": "Its Mo is bonded to 1 Si of the surface; its O is bonded to 1 Co and 1 Si of the surface; 1 of its Cl is bonded to 1 Si of the surface; 1 of its Cl is bonded to 1 Co of the surface.", "closest_bonds": ["adsorbate Mo (which had bonds to 4 Cl and 1 O) to surface Si, 2.49 Å", "adsorbate O (which had bonds to 1 Mo) to surface Si, 1.70 Å"], "spin": "Unlike the main structure, this one was calculated without spin, and wasn't tested for a magnetic state.", "energy_from_the_same_zero_eV": -2.84}], "structure": {"about": "In Å, from the slab's nearest atom, with z along the outward normal.", "cell_ang": [[11.259, 0.0, 0.0], [-5.629, 9.75, 0.0], [0.0, 0.0, 29.0]], "adsorbate": ["Mo -1.19 1.74 1.95", "O -0.07 0.23 1.65", "Cl -1.40 2.24 4.19", "Cl -3.24 0.33 2.21", "Cl 1.03 3.07 2.06", "Cl -3.00 3.93 1.81"], "nearest_atoms_of_the_slab": ["Si 0.00 0.00 0.00", "Si 1.81 3.25 -0.02", "Si -3.74 0.05 0.05", "Si -1.81 3.26 -0.07", "Co -3.81 4.36 -0.37", "Co -1.88 1.16 -0.72", "Co 1.90 1.09 -0.80", "Si -3.83 6.61 0.06", "Co -0.04 4.40 -0.79", "Si -5.77 3.25 0.09", "Co -0.04 -2.16 -0.68", "Si 0.04 2.19 -1.43", "Si -1.97 5.47 -1.34", "Si -3.79 2.23 -1.35", "Si -1.90 -1.02 -1.35", "Co -5.62 1.12 -0.59", "Co -3.78 -2.11 -0.65", "Si 1.85 -1.08 -1.39"]}}, "as_the_other_functionals_relaxed_it": {"vdW-DF2": {"lattice_longer_by_percent": 3.1, "binding": "Its O is bonded to 1 Si of the surface; its Mo is bonded to 1 Si of the surface; 1 of its Cl is bonded to 1 Co of the surface; 2 of its Cl are each bonded to 1 Si of the surface.", "bond_from_its_O_to_Si_ang": 1.68}}, "orbital_levels_from_the_vacuum_eV": {"about": "An empty level within 1.2 eV of the vacuum is left out.", "r²SCAN+rVV10": {"free_adsorbate": {"highest_filled": -7.88, "lowest_empty": -6.22}}}, "notes_on_the_results": {"doubts": ["It counts as whole, but has 1 Mo–Cl bond stretched by over 18%, and so has gone part of the way to a reaction."]}, "runs_below": "They are those on the slab with its adsorbate, and any that ran out of memory. The references' had like inputs, and are left out with their warnings. The first steps were stopped after six on purpose, which the DFT code can call a failure.", "run_times": ["relaxations with a learned potential, and not DFT (87 atoms): 29 s on one shared H100.", "search for poses with the learned potential PET-MAD-S 1.6.0 and D3 (87 atoms): 1,315 s on 16 vCPUs (AMD EPYC).", "r²SCAN+rVV10 first steps from several poses in the DFT code, 4 runs (87 atoms): 434 to 3,030 s each on 8 vCPUs (AMD EPYC, Intel Xeon).", "r²SCAN+rVV10 relaxation, 5 runs (87 atoms): 223 to 496 s each on 8 vCPUs (AMD EPYC, Intel Xeon).", "r²SCAN+rVV10 forces at displaced structures, for vibrations, in the DFT code (87 atoms): 12,205 s on 8 vCPUs (Intel Xeon).", "r²SCAN+rVV10 single point, 2 runs (87 atoms): 557 to 1,157 s each on 16 vCPUs (AMD EPYC, Intel Xeon).", "r²SCAN+rVV10 relaxation (87 atoms): 1,149 s on 16 vCPUs (AMD EPYC).", "r²SCAN+rVV10 single point, 2 runs (87 atoms): 457 to 841 s each on 8 vCPUs (Intel Xeon).", "rev-vdW-DF2 relaxation (87 atoms): 833 s on 16 vCPUs (Intel Xeon).", "rev-vdW-DF2 single point, 2 runs (87 atoms): 75 to 235 s each on 8 vCPUs (AMD EPYC, Intel Xeon).", "vdW-DF2 relaxation (87 atoms): 1,094 s on 16 vCPUs (Intel Xeon).", "vdW-DF2 single point (87 atoms): 698 s on 16 vCPUs (Intel Xeon).", "rev-vdW-DF2 relaxation (87 atoms): 280 s on 8 vCPUs (AMD EPYC).", "vdW-DF2 relaxation (87 atoms): 1,349 s on 8 vCPUs (Intel Xeon).", "vdW-DF2 single point (87 atoms): 172 s on 8 vCPUs (Intel Xeon).", "r²SCAN+rVV10 forces at displaced structures, for vibrations, in the DFT code (87 atoms): 17,782 s on 16 vCPUs (Intel Xeon)."]}